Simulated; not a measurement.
{"material": "amorphous SiO₂/largely crystalline HfO₂ with an oxide layer of 75% P and 25% La", "family": "dipole layers between amorphous silica and largely crystalline hafnia", "design": {"dopant": "La", "codopant": "P", "share": 75}, "added_cations_1e14_per_cm2": {"La": 1.81, "P": 5.44}, "method": "Learned potentials made this structure. NEP89 quenched the two films, and PET-MAD relaxed them, and then, with every mass set to 25 u, melted the middle of the stack at 5000 K, held it at 3200 K for 4.5 ps, cooled it to 1400 K in 9 ps and then to 100 K, and relaxed it. r²SCAN at 500 eV (PAW, Γ point, dipole correction) then relaxed it for up to 12 steps, towards 0.12 eV/Å. Atoms tagged 0 stayed where the potentials put them, and those tagged 2 moved as one body. The undoped stacks' and crystalline oxides' values were calculated beforehand in the DFT code, with the same PAW files. A threshold shift is the vacuum step of a blank, which is the same stack with a layer of HfO₂, less this stack's. In trials with P alone, no chain of bonds joined the silica to the hafnia in 3 of 16 cells. The shift of such a cell is that of two separate faces with the oxide between them, and not of a bonded gate stack.", "check_against_measurements": "This method missed its check: for six elements, differences between mean shifts were 0.32 V off, where 0.25 was allowed and predicting no change gives 0.44. That supports a large change's direction, and not its size. The other quantities are unchecked. No measured shift was compared for P.", "limits": "There is no silicon channel, gate metal or fixed charge, and the layer was put at the interface by hand. The potentials have no explicit long-range electrostatics. PET-MAD's energies favour large dipoles more than r²SCAN's do, so it probably exaggerates differences between layers. The slab's free faces can set its gap. The melt's height is fixed by an assumed volume for each oxide, which the added thickness mostly repeats.", "note": "This is one small glass. Its step scatters from glass to glass by 0.6 to 1.2 V, depending on the layer, so only the mean of many is a prediction. A state's shares are as the DFT code divides it among the atoms, and another division would give other shares.", "zero_of_the_shifts": "The blank only adds HfO₂ to HfO₂, which should shift nothing, yet its vacuum step lies 0.26 ± 0.05 V from that of the stack with no layer, for an unknown cause. So the zero of these shifts is unsure by about that much, and those from the blank were mostly more negative than the measured ones.", "threshold_shift_of_all_cells_V": {"mean": -0.51, "standard_error": 0.103, "cells": 127, "mean_from_the_stack_with_no_layer": -0.246}, "r2SCAN": {"vacuum_step_hafnia_less_silica_eV": -0.879, "slab_gap_eV": 4.124, "highest_filled_state_shares": {"O": 0.96, "Si": 0.0, "Hf": 0.04, "P": 0.0, "La": 0.0}, "lowest_empty_state_shares": {"O": 0.18, "Si": 0.0, "Hf": 0.11, "P": 0.01, "La": 0.7}, "threshold_shift_V": -0.943, "largest_force_left_eV_per_angstrom": 0.099, "dopants": {"La": {"effective_coordination_number": 5.02, "oxygen_bond_angstrom": 2.443, "share_of_its_oxygens_on_Si": 0.18, "share_of_its_oxygens_on_Hf": 0.27}, "P": {"effective_coordination_number": 3.9, "oxygen_bond_angstrom": 1.538, "share_of_its_oxygens_on_Si": 0.17, "share_of_its_oxygens_on_Hf": 0.52}}, "Si_O_Si_bridges": 45, "oxygens_on_one_Si": 6, "O_O_bonds": 0}, "structure_from_the_learned_potentials": {"cell_angstrom": [10.5, 10.5, 30.0], "elements": "O O Si O O O O O O Si Si Si Si O O Si O Si O O O Si Si O O Si O O Si O O O O Si O Si Si O O Si O O O O O O O O Si O O O Si O O O O Si Si Si Si O Si Si O O O O O Si O O Hf O O Hf O Hf Hf O O O Hf Hf O O Hf O Hf O Hf O O O Hf O Hf O O O O O Hf O O O O O O O O O O O O O O O O Hf O O Hf Hf O O O Hf O O Hf Hf O O O Hf O O Hf Hf O Hf Hf Hf O O O O P La O O O P P O La O O O P O O O P O P O O O", "tags": "11001001010010001110111011101010100111100110100101100101011000010011101021212121212121112222221211111221222211121111211111121122221122221221212211111111111111111111111111", "positions_angstrom": [[10.426, 2.802, 12.592], [4.51, 8.311, 9.844], [0.344, 5.976, 6.119], [9.718, 9.804, 5.308], [2.937, 2.109, 8.686], [4.152, 6.838, 7.806], [7.251, 0.693, 5.192], [9.252, 4.225, 10.712], [0.529, 8.757, 7.426], [7.802, 0.368, 10.992], [0.458, 9.596, 8.798], [3.5, 6.407, 6.379], [6.632, 4.741, 12.951], [6.832, 5.11, 6.669], [0.654, 3.058, 7.85], [5.507, 4.121, 6.537], [7.029, 10.426, 9.648], [9.41, 8.495, 11.072], [7.804, 5.589, 9.028], [6.113, 8.684, 7.811], [4.367, 1.376, 12.859], [4.116, 3.125, 9.22], [8.276, 5.543, 10.567], [4.323, 5.068, 5.922], [0.325, 8.446, 11.862], [1.694, 8.094, 11.064], [6.011, 5.491, 14.211], [5.189, 3.599, 8.045], [1.324, 2.029, 8.843], [5.562, 2.706, 5.665], [6.996, 5.495, 11.551], [8.28, 10.356, 7.395], [6.715, 1.069, 11.942], [6.818, 10.139, 8.078], [4.544, 0.043, 5.275], [0.963, 3.737, 13.377], [2.809, 5.326, 11.187], [5.686, 8.23, 12.243], [9.617, 9.201, 9.614], [5.759, 1.071, 5.829], [3.595, 9.379, 7.426], [4.137, 6.172, 11.583], [4.935, 2.263, 10.336], [9.48, 6.137, 7.048], [2.088, 4.469, 12.446], [8.721, 3.647, 7.399], [3.735, 7.748, 5.417], [1.672, 9.027, 9.724], [0.486, 8.895, 5.792], [0.831, 2.492, 10.306], [8.973, 6.963, 10.892], [1.92, 6.02, 6.596], [4.563, 8.34, 8.23], [8.94, 1.517, 10.756], [1.916, 9.595, 5.347], [3.292, 4.315, 10.0], [0.292, 7.362, 5.222], [4.425, 7.805, 11.407], [5.459, 2.059, 11.839], [8.717, 0.44, 5.924], [3.476, 9.358, 5.798], [0.119, 4.393, 5.64], [10.071, 3.192, 6.634], [9.917, 2.773, 11.053], [9.642, 1.796, 5.922], [0.574, 0.648, 8.422], [3.002, 8.461, 11.924], [3.232, 0.849, 14.922], [5.78, 3.471, 12.496], [8.234, 5.179, 7.536], [8.371, 9.537, 11.777], [5.866, 0.78, 7.425], [6.627, 5.937, 23.282], [8.192, 4.238, 13.398], [4.878, 7.05, 22.991], [6.475, 6.877, 18.991], [6.625, 4.564, 24.754], [5.017, 4.322, 20.669], [1.379, 3.273, 24.382], [3.472, 5.664, 21.085], [3.129, 4.564, 24.752], [6.533, 0.206, 21.125], [8.378, 8.524, 24.378], [1.471, 9.322, 17.272], [1.38, 9.779, 22.795], [7.867, 8.164, 19.776], [8.316, 4.539, 20.748], [8.937, 7.514, 17.438], [3.126, 5.937, 23.279], [3.127, 9.814, 24.754], [10.128, 0.69, 23.278], [10.128, 4.567, 24.754], [3.128, 2.123, 24.808], [6.628, 7.373, 24.806], [1.387, 9.822, 20.74], [1.379, 4.528, 22.798], [9.819, 7.135, 19.345], [9.43, 2.24, 17.118], [1.365, 0.047, 18.862], [8.717, 6.656, 14.006], [3.111, 0.39, 21.173], [8.376, 4.528, 22.799], [8.378, 3.273, 24.381], [10.177, 8.64, 20.586], [10.128, 2.125, 24.806], [3.127, 7.373, 24.804], [4.878, 1.802, 22.991], [10.128, 7.376, 24.806], [6.717, 3.07, 17.724], [1.276, 2.705, 18.633], [4.935, 7.799, 19.795], [8.376, 9.778, 22.794], [8.249, 0.868, 19.268], [10.168, 0.61, 21.023], [6.87, 3.134, 20.689], [2.761, 8.389, 20.554], [8.377, 7.053, 22.99], [5.123, 0.091, 18.984], [6.652, 5.757, 21.068], [6.23, 1.697, 19.299], [9.779, 3.478, 19.609], [1.539, 5.077, 19.551], [10.169, 1.279, 18.621], [6.627, 0.688, 23.281], [3.435, 8.822, 17.148], [4.26, 7.486, 15.157], [10.127, 9.816, 24.747], [1.379, 8.523, 24.378], [4.877, 9.775, 22.797], [1.379, 1.805, 22.991], [8.437, 9.908, 20.675], [8.57, 3.926, 17.431], [4.879, 4.526, 22.796], [6.628, 2.123, 24.807], [6.628, 9.814, 24.753], [4.878, 8.521, 24.38], [10.49, 4.805, 17.697], [8.377, 1.804, 22.99], [3.127, 0.688, 23.282], [3.03, 6.702, 19.467], [1.377, 7.053, 22.989], [4.637, 9.662, 20.62], [10.127, 5.939, 23.282], [4.879, 3.272, 24.38], [8.1, 5.476, 18.872], [1.59, 2.731, 14.523], [3.46, 6.372, 17.324], [1.323, 0.873, 16.333], [2.251, 1.858, 15.65], [6.506, 8.024, 14.286], [0.201, 8.505, 15.919], [8.206, 9.179, 15.682], [4.56, 2.736, 19.654], [9.305, 8.754, 16.587], [4.727, 1.057, 14.368], [9.799, 5.936, 20.984], [4.93, 4.118, 16.521], [3.018, 2.824, 16.515], [5.121, 5.315, 18.894], [5.282, 2.29, 15.055], [0.654, 4.061, 18.872], [0.013, 4.848, 14.167], [1.178, 7.683, 18.552], [9.793, 9.842, 17.656], [8.99, 5.227, 14.305], [8.509, 4.855, 15.728], [4.202, 7.561, 16.647], [5.462, 10.283, 14.536], [5.704, 7.504, 17.158], [1.735, 6.474, 10.712]]}, "structure_after_r2SCAN": {"cell_angstrom": [10.5, 10.5, 30.0], "elements": "O O Si O O O O O O Si Si Si Si O O Si O Si O O O Si Si O O Si O O Si O O O O Si O Si Si O O Si O O O O O O O O Si O O O Si O O O O Si Si Si Si O Si Si O O O O O Si O O Hf O O Hf O Hf Hf O O O Hf Hf O O Hf O Hf O Hf O O O Hf O Hf O O O O O Hf O O O O O O O O O O O O O O O O Hf O O Hf Hf O O O Hf O O Hf Hf O O O Hf O O Hf Hf O Hf Hf Hf O O O O P La O O O P P O La O O O P O O O P O P O O O", "tags": "11001001010010001110111011101010100111100110100101100101011000010011101021212121212121112222221211111221222211121111211111121122221122221221212211111111111111111111111111", "positions_angstrom": [[10.457, 3.024, 12.595], [4.518, 8.377, 9.833], [0.344, 5.976, 6.119], [9.718, 9.804, 5.308], [2.937, 2.132, 8.754], [4.152, 6.838, 7.806], [7.251, 0.693, 5.192], [9.202, 4.232, 10.667], [0.529, 8.757, 7.426], [7.805, 0.36, 11.004], [0.458, 9.596, 8.798], [3.5, 6.407, 6.379], [6.802, 4.9, 12.976], [6.832, 5.11, 6.669], [0.654, 3.058, 7.85], [5.507, 4.121, 6.537], [7.068, 10.439, 9.638], [9.463, 8.497, 11.083], [7.776, 5.61, 9.011], [6.113, 8.684, 7.811], [4.476, 1.751, 13.012], [4.12, 3.176, 9.229], [8.299, 5.598, 10.533], [4.323, 5.068, 5.922], [0.381, 8.5, 11.86], [1.755, 8.196, 11.05], [6.09, 5.58, 14.23], [5.189, 3.599, 8.045], [1.315, 2.03, 8.858], [5.562, 2.706, 5.665], [7.066, 5.683, 11.569], [8.28, 10.356, 7.395], [6.641, 0.973, 11.926], [6.818, 10.139, 8.078], [4.544, 0.043, 5.275], [1.032, 4.013, 13.254], [2.886, 5.466, 11.057], [5.744, 8.372, 12.205], [9.629, 9.243, 9.637], [5.759, 1.071, 5.829], [3.595, 9.379, 7.426], [4.216, 6.265, 11.523], [4.948, 2.424, 10.416], [9.48, 6.137, 7.048], [2.161, 4.618, 12.274], [8.721, 3.647, 7.399], [3.735, 7.748, 5.417], [1.705, 9.129, 9.721], [0.486, 8.895, 5.792], [0.792, 2.493, 10.311], [9.114, 6.964, 10.776], [1.92, 6.02, 6.596], [4.563, 8.34, 8.23], [8.929, 1.539, 10.884], [1.916, 9.595, 5.347], [3.321, 4.445, 9.873], [0.292, 7.362, 5.222], [4.478, 7.901, 11.404], [5.575, 2.178, 11.873], [8.717, 0.44, 5.924], [3.476, 9.358, 5.798], [0.119, 4.393, 5.64], [10.071, 3.192, 6.634], [9.906, 2.822, 11.083], [9.642, 1.796, 5.922], [0.574, 0.648, 8.422], [3.053, 8.544, 11.929], [3.448, 1.32, 15.13], [6.237, 3.498, 12.458], [8.234, 5.179, 7.536], [8.381, 9.517, 11.79], [5.866, 0.78, 7.425], [7.071, 6.734, 23.187], [8.384, 4.588, 13.464], [5.322, 7.848, 22.896], [6.884, 7.664, 18.893], [7.07, 5.361, 24.659], [5.456, 5.098, 20.584], [1.824, 4.07, 24.287], [3.896, 6.459, 21.008], [3.573, 5.361, 24.658], [6.99, 1.026, 21.005], [8.823, 9.321, 24.283], [1.883, 9.901, 17.169], [1.825, 10.576, 22.7], [8.292, 8.96, 19.64], [8.754, 5.333, 20.66], [9.345, 8.182, 17.264], [3.571, 6.734, 23.185], [3.572, 10.611, 24.659], [10.572, 1.488, 23.183], [10.572, 5.364, 24.66], [3.573, 2.92, 24.714], [7.073, 8.17, 24.712], [1.812, 10.665, 20.636], [1.824, 5.325, 22.703], [10.195, 7.906, 19.223], [9.785, 3.084, 16.847], [1.732, 0.691, 18.7], [8.898, 7.076, 13.617], [3.551, 1.192, 21.064], [8.821, 5.326, 22.704], [8.823, 4.07, 24.287], [10.617, 9.447, 20.395], [10.572, 2.922, 24.711], [3.572, 8.17, 24.71], [5.322, 2.599, 22.897], [10.572, 8.173, 24.711], [7.146, 3.85, 17.632], [1.61, 3.409, 18.475], [5.364, 8.607, 19.692], [8.821, 10.575, 22.699], [8.752, 1.619, 19.09], [10.595, 1.363, 21.024], [7.318, 3.921, 20.587], [3.157, 9.197, 20.365], [8.822, 7.85, 22.896], [5.567, 0.882, 18.879], [7.083, 6.546, 20.98], [6.701, 2.48, 19.203], [10.163, 4.292, 19.481], [2.014, 5.736, 19.43], [10.586, 1.961, 18.185], [7.072, 1.485, 23.186], [3.844, 9.432, 16.974], [4.649, 7.97, 15.028], [10.572, 10.614, 24.653], [1.824, 9.32, 24.283], [5.322, 10.572, 22.702], [1.824, 2.602, 22.896], [8.906, 10.71, 20.563], [8.965, 4.748, 17.346], [5.323, 5.323, 22.701], [7.073, 2.92, 24.713], [7.073, 10.611, 24.658], [5.323, 9.318, 24.285], [10.915, 5.572, 17.581], [8.822, 2.601, 22.895], [3.572, 1.485, 23.187], [3.472, 7.444, 19.378], [1.822, 7.85, 22.894], [5.068, 10.465, 20.51], [10.571, 6.736, 23.187], [5.323, 4.069, 24.285], [8.505, 6.279, 18.793], [1.769, 3.083, 14.369], [3.852, 6.997, 17.224], [1.487, 1.585, 16.373], [2.458, 2.469, 15.614], [6.826, 8.592, 14.125], [0.656, 9.115, 15.749], [8.67, 9.71, 15.37], [5.025, 3.516, 19.534], [9.734, 9.367, 16.353], [4.926, 1.481, 14.509], [10.237, 6.732, 20.871], [5.253, 4.728, 16.394], [3.198, 3.567, 16.304], [5.505, 6.13, 18.856], [5.543, 2.698, 15.139], [1.052, 4.794, 18.752], [0.199, 5.255, 13.975], [1.577, 8.335, 18.403], [10.147, 10.504, 17.389], [9.203, 5.718, 14.146], [8.816, 5.67, 15.633], [4.597, 8.15, 16.51], [5.652, 10.696, 14.646], [6.1, 8.152, 17.009], [1.821, 6.613, 10.593]]}, "run_times": ["melt and quench of 2 cells with the learned potential PET-MAD, 64 runs (170 atoms): 2,454 to 5,757 s each on 4 vCPUs (AMD EPYC, Intel Xeon).", "r²SCAN relaxation, 128 runs (170 atoms): 108 to 1,222 s each on 16 vCPUs (AMD EPYC, Intel Xeon).", "HSE06 single point, 4 runs (170 atoms): 408 to 921 s each on 16 vCPUs (AMD EPYC, Intel Xeon)."]}